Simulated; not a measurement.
{"formula": "BaSeO3", "space_group": "Pnma", "property": "band gap", "method": {"name": "HSE06, without phonons or spin–orbit coupling, but for the values that name the coupling", "program": "dft"}, "notes": ["HSE06's band edges were sought on its k-mesh, at points where the ground state's bands lie at or near their edges, and where its own levels pointed to a narrower gap. So a place that symmetry doesn't fix is usually taken from those bands, and is only rough.", "Coordinates of k are in the reciprocal axes of the conventional cell."], "values": {"band_gap_eV": 5.45, "gap_type": "indirect", "valence_top_at": "zone-boundary point k = (0, 0.5, 0.5)", "conduction_bottom_at": "near k = (0, 0.2, 0.46)", "least_direct_gap_eV": 5.53, "least_direct_gap_at": "near k = (0.01, 0.31, 0.49)", "band_gap_with_spin_orbit_eV": 5.44}, "structure": {"cell": {"a": 13.129, "b": 5.657, "c": 4.711}, "sites": [["Ba", "4c", 0.1461, 0.25, 0.0324], ["Se", "4c", 0.419, 0.25, 0.9977], ["O", "4c", 0.4408, 0.25, 0.6417], ["O", "8d", 0.1616, 0.5169, 0.5361]], "relaxed_in": "r²SCAN", "starting_structure": "a calculated one from the Alexandria database"}, "ground_state": {"method": "r²SCAN", "program": "dft", "energy_above_hull_meV_per_atom": 0, "band_gap_eV": 4.53, "magnetic_order": "none"}, "notes_on_the_results": {"notes": ["The gap with spin–orbit coupling is HSE06's, less the 0.01 eV that the coupling takes from the gap in r²SCAN on this structure."], "on_the_method": {"known_error": "In our tests on crystals other than halides to which it gave 4 to 6 eV, HSE06 missed 14 measured band gaps by 0.4 eV on average, nearly always too narrow, and 28 edges of absorption by as much, either way."}}, "run_times": {"this_property": ["HSE06 single point with band energies (20 atoms, 18 k-points, bands at 9 k-points): 28 s on 16 vCPUs (AMD EPYC).", "r²SCAN+SOC single point with band energies (20 atoms, 24 k-points, with a search for the band edges over many further k-points): 28 s on 16 vCPUs (AMD EPYC).", "Together these used 15 vCPU-minutes.", "Of these, the runs added for a study of the band edges with spin–orbit coupling (methods run: r²SCAN+SOC) used 7.5 vCPU-minutes.", "A calculation may also rest on runs that weren't added for it."]}}